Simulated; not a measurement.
{"formula": "Cu3Zn3(AsO4)4", "space_group": "P2_1/c", "property": "Bader charges", "method": {"name": "r²SCAN+U (U = 3 eV on Cu), with Bader's analysis of the density", "program": "our DFT code", "known_error": "In our tests on over 100 crystals, our DFT code's and VASP's mean charges of an element differed by 0.01 e in the median, and by about 0.3 e at most, in perchlorates, where our DFT code's match a calculation with all the electrons."}, "notes": ["A Bader charge is not an oxidation state: in a salt it's usually smaller, and in an alloy it also counts how the atoms share the space.", "Our own script averages the atoms' charges, and gives any maximum of the density on a bond between two like atoms of a non-metal or metalloid to those atoms.", "The remaining notes are on the crystal's structure and ground state.", "In our tests on ten oxides and oxychlorides of divalent Cu, the gap in r²SCAN with a U missed measured ones by 0.4 eV on average, and was from 1.0 too narrow to 0.4 too wide.", "r²SCAN+U can choose the wrong magnetic order, or give one to a crystal that really has none."], "caution": "The crystal's structure or ground state is in some doubt; see the notes after the results.", "values": {"mean_charges_e": {"Cu": 1.28, "Zn": 1.44, "As": 2.83, "O": -1.22}, "mean_basin_volumes_Å3": {"Cu": 10.1, "Zn": 9.5, "As": 7.7, "O": 13.9}}, "structure": {"cell": {"a": 8.523, "b": 5.089, "c": 15.432, "beta": 111.09}, "sites": [["Cu", "2a", 0, 0, 0], ["Cu", "4e", 0.2928, 0.005, 0.6223], ["Zn", "2d", 0.5, 0, 0.5], ["Zn", "4e", 0.1987, 0.5497, 0.7158], ["As", "4e", 0.0849, 0.4942, 0.8978], ["As", "4e", 0.4645, 0.5109, 0.3512], ["O", "4e", 0.004, 0.7016, 0.3956], ["O", "4e", 0.0711, 0.7139, 0.0916], ["O", "4e", 0.1068, 0.097, 0.3], ["O", "4e", 0.2543, 0.078, 0.4932], ["O", "4e", 0.3125, 0.5907, 0.2458], ["O", "4e", 0.3461, 0.1117, 0.154], ["O", "4e", 0.4061, 0.68, 0.4261], ["O", "4e", 0.4812, 0.1835, 0.3691]], "relaxed_in": "r²SCAN+U (U = 3 eV on Cu)", "starting_structure": "a calculated one from the Materials Project"}, "ground_state": {"method": "r²SCAN+U", "program": "our DFT code", "energy_above_hull_meV_per_atom": 25, "magnetic_order": "ferrimagnetic", "kind_of_order_is_decided_in_this_method": false}, "notes_on_the_results": {"notes": ["The remaining notes are on the crystal's structure and ground state.", "The magnetic order is undecided, since the lowest states are too close to rank with confidence.", "The gap depends on the order: in r²SCAN+U and on the same k-points, another state, with opposed spins and no net moment, has a gap that is 0.17 eV wider."]}, "run_times": {"this_property": ["Our DFT code, r²SCAN+U single point with Bader charges (52 atoms, 72 k-points, spin-polarised): 4.4 min on 16 vCPUs (Intel Xeon)."]}}